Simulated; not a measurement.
{"formula": "Zr20Sn13", "space_group": "P2/m", "property": "Mössbauer parameters", "of": {"nucleus": "119Sn"}, "method": {"name": "r²SCAN", "program": "dft", "known_error": "In our tests its isomer shifts missed 27 measured ones by 0.12 mm/s on average, and its splittings were typically a quarter off, and too large for tin(II)."}, "notes": ["The parameters are for atoms at rest. Velocities are for the γ ray of 23.87 keV. The splitting has the sign of eQVzz, for the excited level's tabulated quadrupole moment Q of −132 mb (Stone, IAEA, INDC(NDS)-0833, 2021). A site's number counts its element's sites in the structure's order.", "The isomer shift is against CaSnO₃ or SnO₂, from the density at the nucleus by a straight line that is fitted to the measured shifts of 27 sites. How well it ranks similar crystals hasn't been tested.", "Spin–orbit coupling is left out, which can move the gradients at and beside Sn. In our tests it moved some heavy elements' by next to nothing, and Bi's in Bi₂Se₃ by over half.", "Where the asymmetry is near 1, the signs and Vzz's axis say little."], "structure": {"cell": {"a": 5.865, "b": 14.881, "c": 8.602, "beta": 89.92}, "sites": [["Zr", "2i", 0, 0.3344, 0], ["Zr", "2j", 0.5, 0.3344, 0], ["Zr", "2k", 0, 0.1676, 0.5], ["Zr", "2l", 0.5, 0.1669, 0.5], ["Zr", "2m", 0.2699, 0, 0.2677], ["Zr", "2n", 0.2506, 0.5, 0.7515], ["Zr", "4o", 0.2491, 0.3788, 0.3763], ["Zr", "4o", 0.2673, 0.1364, 0.8666], ["Sn", "1a", 0, 0, 0], ["Sn", "2m", 0.2406, 0, 0.6142], ["Sn", "2n", 0.2496, 0.5, 0.1092], ["Sn", "4o", 0.2423, 0.198, 0.1971], ["Sn", "4o", 0.2515, 0.3086, 0.6919]], "relaxed_in": "r²SCAN", "starting_structure": "a calculated one from the Materials Project"}, "values": {"sites": {"Sn1": {"isomer_shift_mm_per_s": 1.96, "quadrupole_splitting_mm_per_s": 0.35, "Vzz_1e21_V_per_m2": -4.12, "asymmetry": 0.29, "Vzz_axis": "at 42° to its shortest bond (to Zr)"}, "Sn2": {"isomer_shift_mm_per_s": 1.68, "quadrupole_splitting_mm_per_s": -0.75, "Vzz_1e21_V_per_m2": 8.13, "asymmetry": 0.85, "Vzz_axis": "towards a neighbouring Zr"}, "Sn3": {"isomer_shift_mm_per_s": 1.67, "quadrupole_splitting_mm_per_s": -0.98, "Vzz_1e21_V_per_m2": 11.0, "asymmetry": 0.7, "Vzz_axis": "along a"}, "Sn4": {"isomer_shift_mm_per_s": 1.68, "quadrupole_splitting_mm_per_s": 0.88, "Vzz_1e21_V_per_m2": -9.82, "asymmetry": 0.7, "Vzz_axis": "at 47° to its shortest bond (to Zr)"}, "Sn5": {"isomer_shift_mm_per_s": 1.68, "quadrupole_splitting_mm_per_s": -1.03, "Vzz_1e21_V_per_m2": 12.3, "asymmetry": 0.19, "Vzz_axis": "along a"}}, "mean_isomer_shift_mm_per_s": 1.7}, "ground_state": {"method": "r²SCAN", "program": "dft", "energy_above_hull_meV_per_atom": 3, "magnetic_order": "none"}, "notes_on_the_results": {"notes": ["By Löwdin's projections, Sn3's valence shell holds 1.32 s and 3.20 p electrons, of which the p orbital along the axis of Vzz holds 1.00 electrons, and the two across it 1.10 each on average; Sn4's valence shell holds 1.33 s and 3.14 p electrons, of which the p orbital along the axis of Vzz holds 1.11 electrons, and the two across it 1.02 each on average; Sn5's valence shell holds 1.32 s and 3.19 p electrons, of which the p orbital along the axis of Vzz holds 0.99 electrons, and the two across it 1.10 each on average. These counts move charge from anions to cations, so they compare only between sites with like neighbours, and to about 0.03 electron. In our tests an imbalance of under 0.2 electron followed the gradient poorly. In a few test crystals an s electron was worth about +3.6 mm/s of shift, and a p electron −0.4."]}, "run_times": {"this_property": ["r²SCAN single point with electric field gradients, 2 runs (33 atoms): 31 s (80 k-points) and 72 s (144 k-points) on 16 vCPUs.", "r²SCAN single point (33 atoms, 126 k-points): 2.6 min on 16 vCPUs (Intel Xeon).", "Together these used 70 vCPU-minutes."]}}